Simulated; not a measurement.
{"formula": "Fe8Sn", "space_group": "I4/mmm", "property": "magnetic ground state among collinear orders", "method": {"name": "r²SCAN", "program": "dft", "known_error": "On metals of V to Ni other than oxides and halides in our tests, it told rightly whether a magnet has a net moment or is an antiferromagnet in 82 of 96, made strong magnets' net moments 14% too large on average, and gave moments to 13 of 22 that have no magnetic order. Its competing phases and elements may have used any of our builds. Put on one zero, their energies agreed within 0.13 meV per atom in nine of ten, but about one magnetic run in fifty ended in another state."}, "notes": ["The moments are spins alone, and a site's is that within a sphere whose radius is about 0.4 of its atom's shortest bond.", "A label such as Fe1 counts that element's sites, in the structure's order.", "The values with spin–orbit coupling rest on a further run, with no atom moved and the spins started along c. All the others leave it out.", "Moments that are too large can reverse the polarisation's sign, as they do in iron.", "r²SCAN puts the magnetic metals Cr, Fe and Co too low in energy beside many of their compounds, so one that has been made can seem unstable, most of all where that element is among its competing phases. r²SCAN puts grey tin, the reference for Sn, about 0.1 eV per atom too far below white tin, the metal (against the real difference in Mehl et al., arXiv:2010.07168). So a metal's formation energy can be about 0.1 eV too high for each Sn atom, as our fit to measured intermetallics also finds, with a wide scatter. That changes its energy above the hull only where elemental Sn is a competing phase.", "In our tests r²SCAN made most magnetic metals' net moments too large, a few by over half. A weak moment can be several times too large, and even a large one may not be real."], "caution": "Some of these results are doubtful; see the notes after them.", "structure": {"cell": {"a": 7.545, "c": 4.09}, "sites": [["Fe", "8h", 0.3298, 0.3298, 0], ["Fe", "8i", 0.3426, 0, 0], ["Sn", "2a", 0, 0, 0]], "relaxed_in": "r²SCAN", "starting_structure": "a calculated one from the Alexandria database"}, "values": {"magnetic_order": "ferromagnetic", "kind_of_order_is_decided_in_this_method": true, "net_moment_μB_per_formula_unit": 21.62, "magnetisation_T": 2.16, "site_moments_μB": {"Fe1": 2.8, "Fe2": 2.83, "Sn": -0.08}, "spin_polarisation_at_fermi_level_percent": -52, "with_spin_orbit": {"sizes_of_spin_moments_μB": {"Fe": 2.81}, "net_spin_moment_μB_per_formula_unit": 21.57}, "without_it_on_the_same_k_points": {"sizes_of_spin_moments_μB": {"Fe": 2.81}, "net_spin_moment_μB_per_formula_unit": 21.58}, "list_of_orders": [{"order": "parallel spins", "energy_meV_per_magnetic_atom": 0}, {"order": "spins opposed in none of the Fe2–Fe2 pairs at 2.38 Å, none of the Fe1–Fe2 pairs at 2.49 Å, half of the Fe2–Fe2 pairs at 2.65 Å and half of the Fe1–Fe1 pairs at 2.66 Å", "energy_meV_per_magnetic_atom": 87}, {"order": "spins opposed in all of the Fe2–Fe2 pairs at 2.38 Å, 1/4 of the Fe1–Fe2 pairs at 2.49 Å, half of the Fe2–Fe2 pairs at 2.65 Å and none of the Fe1–Fe1 pairs at 2.66 Å", "energy_meV_per_magnetic_atom": 203}]}, "ground_state": {"method": "r²SCAN", "program": "dft", "energy_above_hull_meV_per_atom": 125}, "notes_on_the_results": {"notes": ["By their coarse meshes of k-points, the list's energies can be several meV off.", "The polarisation is averaged over about 0.1 eV, and is negative since it favours the minority spin.", "This is the lowest state found from 16 collinear starts. The list's distances and energies, per Fe, are from rougher runs with fewer k-points, on the structure relaxed from parallel spins. One opposed order ends in a cell of another shape, which differs from this one by a strain of up to 14%, and lies 102 meV per Fe above this state. That isn't a coupling of the spins. An order that turns over less often, as with two layers up and two down, or unevenly, as with one spin in four, lies closer to parallel spins, at +83 meV per Fe with the full k-points, but isn't counted as the best other state. The list leaves out further states, from +227 up."]}}